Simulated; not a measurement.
{"formula": "CoGaGe", "space_group": "F-43m", "property": "plasma frequency and Fermi velocity", "method": {"name": "r²SCAN", "program": "The DFT code and BoltzTraP2 26.3.1", "known_error": "In our tests on 28 metals, its plasma frequencies missed the measured ones by 13% in the median and were mostly too high, most of all in the magnets Fe and FeSn, at 1.7 and 2.6 times the measured."}, "notes": ["BoltzTraP2 interpolated the bands from 165 irreducible k-points. The sums over the Fermi surface are at 300 K, without spin–orbit coupling. The plasma frequency is Drude's, unscreened. All electrons are taken to have one mean free path λ, which isn't calculated. Correlations that make electrons heavier are left out.", "The remaining notes are on the crystal's structure and ground state.", "r²SCAN puts the magnetic metals Cr, Fe and Co too low in energy beside many of their compounds, so one that has been made can seem unstable, most of all where that element is among its competing phases."], "caution": "The crystal's structure or ground state is in some doubt; see the notes after the results.", "values": {"plasma_frequency_eV": 6.77, "rms_fermi_velocity_1e5_m_per_s": 6.45, "resistivity_times_mean_free_path_1e-16_ohm_m2": 7.13}, "structure": {"cell": {"a": 5.586}, "sites": [["Co", "4a", 0, 0, 0], ["Ga", "4c", 0.25, 0.25, 0.25], ["Ge", "4d", 0.75, 0.75, 0.75]], "relaxed_in": "r²SCAN", "starting_structure": "a calculated one from the Alexandria database"}, "ground_state": {"method": "r²SCAN", "program": "dft", "energy_above_hull_meV_per_atom": 77, "magnetic_order": "none"}, "notes_on_the_results": {"notes": ["On their own k-mesh, these sums have 0.61 states per eV and atom at the Fermi level.", "The remaining notes are on the crystal's structure and ground state.", "Another structure of this formula, one built by analogy with a form of NaCoGe, in space group P4/nmm, lies 77 meV per atom below the crystal."]}, "run_times": {"this_property": ["r²SCAN single point with band energies, 3 runs (3 atoms, 1,024 k-points): from 7 s (bands at 72 k-points) to 11 s (bands at 320 k-points) on 4 vCPUs (AMD EPYC), summing to 25 s.", "BoltzTraP2, band interpolation and Boltzmann transport, 2 runs (3 atoms, 3 bands): 10 s (72 irreducible k-points) and 12 s (165 irreducible k-points) on 4 vCPUs (AMD EPYC).", "Together these used 3.1 vCPU-minutes."]}}